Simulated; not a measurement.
{"formula": "Sr2P6O17", "space_group": "P2_1", "property": "point defect", "of": {"defect": "Cl on O's site", "site": ["O", "2a", 0.4564, 0.5155, 0.5623]}, "method": {"name": "HSE06 supercell at one k-point, with the atoms held where r²SCAN left them after a search in PBEsol, and corrected for its size", "program": "VASP 6.6.1, with our DFT code for the band gap and the permittivities, and pydefect 0.10.1 for the correction"}, "notes": ["Charges from +1 to −1 were calculated, in a supercell of 100 atoms whose images lie 8.7 Å apart. There, at one mean-value k-point, away from Γ, VASP relaxed 13 defect structures with PBEsol, and then, with r²SCAN, the best at each charge that the defect held. A relaxation stops, often at its first step in the second functional, once it is predicted to gain under 4 meV more in the first or 8 meV in the second, and that gain is counted. One that runs out of steps may have up to 50 meV left. The size correction (after Kumagai and Oba) uses a static permittivity of 5.6 to 7.1 by axis. Of three sites it is on the one that is lowest at a charge of +1, by 0.19 and 1.63 eV in PBEsol. Its other charges were started only there, and on another site its levels may differ. Of the 17 sites that O has, only three were calculated.", "Only the nearest neighbours are listed, so longer bonds may be left out.", "The remaining notes are on the crystal's structure and ground state.", "The gap in r²SCAN is typically 20 to 30% too narrow, by our tests."], "caution": "Some of these results are doubtful; see the notes after them.", "values": {"host_band_gap_eV": 7.49, "stable_charges": [1, -1], "transition_levels": [{"charges": "+1/-1", "above_valence_band_eV": 4.32, "below_conduction_band_eV": 3.17}]}, "structure": {"cell": {"a": 7.189, "b": 13.318, "c": 7.204, "beta": 105.33}, "sites": [["Sr", "2a", 0.19, 0, 0.3784], ["Sr", "2a", 0.2155, 0.7143, 0.6716], ["P", "2a", 0.0134, 0.7799, 0.1016], ["P", "2a", 0.2425, 0.4595, 0.0228], ["P", "2a", 0.2592, 0.4911, 0.4466], ["P", "2a", 0.318, 0.2695, 0.4985], ["P", "2a", 0.3243, 0.9666, 0.8817], ["P", "2a", 0.34, 0.1811, 0.8839], ["O", "2a", 0.079, 0.8212, 0.3], ["O", "2a", 0.0946, 0.552, 0.4727], ["O", "2a", 0.1238, 0.1846, 0.8908], ["O", "2a", 0.1443, 0.5239, 0.8617], ["O", "2a", 0.1464, 0.7505, 0.9882], ["O", "2a", 0.1521, 0.3537, 0.031], ["O", "2a", 0.1693, 0.1924, 0.4134], ["O", "2a", 0.2064, 0.3754, 0.4618], ["O", "2a", 0.2269, 0.979, 0.0359], ["O", "2a", 0.2553, 0.5065, 0.2223], ["O", "2a", 0.2469, 0.9033, 0.7091], ["O", "2a", 0.3517, 0.076, 0.7856], ["O", "2a", 0.3634, 0.2614, 0.7338], ["O", "2a", 0.4564, 0.5155, 0.5623], ["O", "2a", 0.455, 0.435, 0.0198], ["O", "2a", 0.479, 0.1921, 0.0709], ["O", "2a", 0.4942, 0.7748, 0.5459]], "relaxed_in": "r²SCAN", "starting_structure": "a measured one from the Crystallography Open Database"}, "ground_state": {"method": "r²SCAN", "program": "our DFT code", "energy_above_hull_meV_per_atom": 0, "magnetic_order": "none"}, "notes_on_the_results": {"notes": ["VASP then ran HSE06 on three of the defect's structures and on the perfect cell, with the atoms held. Those are the states that were stable in r²SCAN or might become so, and the hybrid hasn't tested any other charge. The valence-band top is the perfect cell's highest level, moved by r²SCAN's step from its k-point to the true top, and the gap of 7.5 eV is HSE06's by our DFT code.", "As the Fermi level rises through the gap, the defect's charge goes from +1 to −1. (+1/−1) lies 4.32 eV above the valence-band top and 3.17 eV below the conduction-band bottom. It takes more than one electron at once (negative U), and there the charge 0 lies 0.53 eV higher.", "Counting from the valence-band top, the study from r²SCAN's energies, in the same gap, has (+1/−1) at 4.26 eV.", "At a charge of +1, it has 1 P at 1.99 Å and 1 Sr at 2.90 Å, where O had 1 P at 1.48 Å and 1 Sr at 2.47 Å, and lies 0.4 Å off the site. At a charge of −1, it has 2 Sr at 2.68 to 2.75 Å and 7 O at 2.91 to 3.26 Å, where O had 1 P at 1.48 Å, 1 Sr at 2.47 Å and 4 O at 2.50 to 3.27 Å (of which 1 P is now 3.33 Å away), and lies 0.8 Å off the site, and one P atom has moved 1.4 Å away from the defect's site.", "HSE06 often makes so wide a gap too narrow, by a few tenths of an eV or, in the widest, by over 2 eV, so levels may lie further from one edge or both than is given, and one just inside the true gap may be missed."], "on_the_method": {"known_error": "Twenty donors' levels were 0.13 eV from measured ones on average, but the eight deeper than 0.1 eV were 0.3 off and the worst 1.2."}}, "run_times": {"this_property": ["Our DFT code, r²SCAN single point (50 atoms, 20 k-points): 15 s on 16 vCPUs (AMD EPYC).", "Our DFT code, HSE06 single point with band energies (50 atoms, 12 k-points, bands at 1 k-point): 4.1 min on 32 vCPUs (AMD EPYC).", "Our DFT code, r²SCAN single point with band energies (50 atoms, 32 k-points, bands at 4 k-points): 25 s on 16 vCPUs (AMD EPYC).", "Our DFT code, r²SCAN DFPT Γ-point phonons, permittivity and Born charges with their ground state (50 atoms, 20 k-points, further k-points of its own for the field's response): 7.2 min on 16 vCPUs (AMD EPYC).", "pydefect, finite-size charge corrections, 14 runs: 2 to 5 s each on 4 vCPUs, summing to 40 s.", "Its runs, timed or not, include those on the perfect crystal, and the semilocal search for the defect's structures."]}}